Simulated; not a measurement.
{"formula": "Sr2La3PaN6", "space_group": "C2/m", "property": "band gap under pressure", "method": {"name": "r²SCAN, from cells of slightly less and more volume with the shape and atoms relaxed, at 0 K", "program": "dft", "known_error": "In our tests of r²SCAN on nine mostly stiff crystals without moments, the gap's dE/d ln V was on average 1.0 eV from the measured one and its dE/dP 7 meV per GPa, though a soft crystal's error per GPa can be many times that."}, "notes": ["The slopes leave out spin–orbit coupling, which can change them.", "The remaining notes are on the crystal's structure and ground state.", "Few compounds of Pa have been made, so a missing competing phase is likelier than usual.", "With spin–orbit coupling a gap in r²SCAN is usually too narrow, so it needn't be nearer the real one than the gap without."], "structure": {"cell": {"a": 6.443, "b": 11.178, "c": 6.384, "beta": 109.58}, "sites": [["Sr", "4g", 0, 0.167, 0], ["La", "2c", 0, 0, 0.5], ["La", "4h", 0, 0.3379, 0.5], ["Pa", "2b", 0, 0.5, 0], ["N", "4i", 0.2902, 0, 0.2494], ["N", "8j", 0.2229, 0.3573, 0.2424]], "relaxed_in": "r²SCAN", "starting_structure": "a calculated one from the Alexandria database"}, "values": {"gap_slope_with_pressure_meV_per_GPa": -37.6, "gap_slope_with_log_volume_eV": 4.19, "least_direct_gap_slope_with_log_volume_eV": 4.19, "hydrostatic_bulk_modulus_GPa": 111}, "ground_state": {"method": "r²SCAN", "program": "dft", "energy_above_hull_meV_per_atom": 13, "band_gap_eV": 0.99, "band_gap_with_spin_orbit_eV": 0.82, "magnetic_order": "none"}, "notes_on_the_results": {"notes": ["With 2% less and more volume (steps of 0.02 in ln V), and the shape and atoms relaxed, the pressure changes by +2.35 and −2.11 GPa, which is a bulk modulus of 111 GPa. Each 1% of volume changes a by 0.31%, b by 0.41% and c by 0.29%, and the angles too.", "The r²SCAN gap changes by −88 meV when squeezed and by +80 meV when stretched, so dE/d ln V is 4.19 eV and dE/dP is −37.6 meV per GPa.", "The gap stays direct, so the least direct gap has nearly the same slope.", "The remaining notes are on the crystal's structure and ground state.", "At its size, the gap in r²SCAN is typically 20 to 40% too narrow, by our tests, and can be under half the real one."]}, "run_times": {"this_property": ["r²SCAN relaxation in a fixed cell, 7 runs (12 atoms, 192 k-points): from 13 s (1 step) to 77 s (5 steps) on 16 vCPUs (Intel Xeon), summing to 3.8 min.", "r²SCAN single point with band energies (12 atoms, 5×5×5 k-mesh, bands at 59 k-points): 11 s on 16 vCPUs (Intel Xeon).", "r²SCAN single point with band energies, 2 runs (12 atoms, 36 k-points, bands at 59 k-points): 23 s each on 4 vCPUs (Intel Xeon).", "Together these used 67 vCPU-minutes."]}}